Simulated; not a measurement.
{"material": "amorphous Sc₀.₈Nb₀.₂O₁.₂₄N₀.₃₁ on 4H-SiC", "family": "amorphous insulators on GaN and silicon carbide", "design": {"channel": "4H-SiC", "host": "Sc", "guest": "Nb", "share": 0.2, "nitrogen": 0.2}, "what": "one cell of amorphous Sc₀.₈Nb₀.₂O₁.₂₄N₀.₃₁", "formula": "Nb8Sc32N12O50", "method": "Quenched from the melt with the learned potential PET-MAD, which also gave the vibrations, and relaxed with its cell in r²SCAN (our DFT code). The gap with vibrations is from one snapshot, so its difference from the gap at rest is noisy. A gap is at Γ. It passes over one filled level for every 20 anions, and up to as many empty ones that are spread over fewer than ten atoms. The optical permittivity is from r²SCAN in VASP.", "check_against_measurements": {"summary": "Barriers for holes were compared with 18 photoemission values from three groups, mostly of simple oxides on GaN. A change of insulator within one group's values was 0.63 eV off, against 1.03 eV for predicting no change, but among the metal oxides alone it was hardly better than predicting no change. Barriers for electrons failed the same check (1.6 eV off, no better than no change), and oxynitrides, the interface's own dipole and the other properties are unchecked.", "properties": {"barrier for holes": {"bar": "missed, with an error in a change of 0.63 eV, where 0.5 was allowed and predicting no change gives 1.03", "least_change_taken_as_resolved": "0.65 eV"}}, "failed": {"barrier for electrons": "an error in a change of 1.63 eV, against a bar of 0.50 and 1.60 for predicting no change"}}, "known_limit": "Against 12 measured cases on GaN and SiC, ten of this method's conduction edges were within about 0.8 eV, as often high as low. MgO's was about 3 eV too low, and that of an oxide of Al and Ti 1.5 eV too high. So a change in the barrier for electrons between insulators was no better than predicting none.", "caveats": ["By our own rule, a cell is partly crystallised if its cations' strongest Bragg peak is over half a perfect crystal's. Glassy ones have 0.15 to 0.4 of it, and some lie between.", "The hybrid's gaps of these glasses can miss those of real films by about 2 eV either way. Silica's is 9.9 eV against a measured 8.9 (Afanas'ev and Stesmans, 2000), and MgO's barriers on GaN are 2.3 eV for holes and 0.1 for electrons, against a measured 1.2 and 2.8 (Supardan and colleagues, 2019)."], "quench_ps": 13.8, "partly_crystallised": false, "gap_ev": {"r2scan": 3.143, "hse06": 4.097, "dielectric_dependent_pbe0": 4.55, "dielectric_dependent_pbe0_with_vibrations": 4.496}, "cations": {"Nb": {"anions_around": 5.375, "median_bond_angstrom": 1.974}, "Sc": {"anions_around": 5.719, "median_bond_angstrom": 2.12}}, "largest_force_left_ev_angstrom": 0.029, "structure_from_learned_potential": {"lattice_angstrom": [[10.975, 0.0, 0.0], [0.0, 10.975, 0.0], [0.0, 0.0, 10.975]], "sites_fractional": [["O", 0.9726, 0.9425, 0.2337], ["Sc", 0.125, 0.5553, 0.197], ["Sc", 0.474, 0.5938, 0.0397], ["O", 0.3371, 0.9062, 0.6029], ["Nb", 0.993, 0.083, 0.327], ["O", 0.7482, 0.4338, 0.5514], ["O", 0.6655, 0.6568, 0.4344], ["Nb", 0.6649, 0.8093, 0.0372], ["O", 0.2774, 0.9512, 0.1696], ["O", 0.0323, 0.5945, 0.0317], ["Sc", 0.1727, 0.2928, 0.2595], ["O", 0.4979, 0.7881, 0.062], ["O", 0.9843, 0.4823, 0.5765], ["O", 0.8121, 0.1203, 0.3285], ["Sc", 0.3834, 0.3009, 0.0481], ["Sc", 0.5259, 0.7492, 0.7486], ["O", 0.3668, 0.1215, 0.0375], ["N", 0.6407, 0.914, 0.416], ["Sc", 0.7299, 0.9699, 0.7891], ["N", 0.9442, 0.6873, 0.797], ["O", 0.8836, 0.4095, 0.0986], ["Sc", 0.3651, 0.0841, 0.2562], ["O", 0.4353, 0.9099, 0.8287], ["Sc", 0.8993, 0.0133, 0.0335], ["N", 0.4459, 0.6363, 0.6054], ["O", 0.9015, 0.0327, 0.8564], ["O", 0.8333, 0.9418, 0.6447], ["O", 0.1423, 0.371, 0.0957], ["O", 0.3962, 0.162, 0.6849], ["O", 0.3544, 0.2712, 0.2309], ["Sc", 0.315, 0.7584, 0.4951], ["Sc", 0.8384, 0.5727, 0.1481], ["Sc", 0.8179, 0.3015, 0.2352], ["N", 0.2089, 0.6054, 0.8132], ["O", 0.1674, 0.8595, 0.4339], ["O", 0.2862, 0.5832, 0.0657], ["O", 0.5362, 0.6104, 0.2243], ["Sc", 0.7651, 0.6254, 0.828], ["O", 0.7533, 0.4743, 0.2854], ["Sc", 0.9848, 0.2886, 0.0141], ["Sc", 0.9758, 0.0502, 0.6809], ["O", 0.6171, 0.1068, 0.7492], ["O", 0.8215, 0.1827, 0.0773], ["O", 0.9963, 0.0301, 0.481], ["O", 0.0543, 0.1221, 0.0583], ["Sc", 0.4984, 0.0186, 0.5969], ["Nb", 0.6477, 0.0774, 0.3652], ["O", 0.9614, 0.6061, 0.2829], ["Sc", 0.2837, 0.785, 0.1173], ["Sc", 0.4472, 0.0919, 0.8573], ["Nb", 0.9124, 0.3879, 0.7192], ["O", 0.6872, 0.6533, 0.6646], ["Sc", 0.2358, 0.2357, 0.7399], ["Sc", 0.8529, 0.5585, 0.4457], ["N", 0.8783, 0.2326, 0.6737], ["Sc", 0.1568, 0.4746, 0.5192], ["O", 0.1338, 0.148, 0.6271], ["O", 0.9902, 0.2617, 0.2898], ["Sc", 0.5691, 0.4313, 0.2626], ["Sc", 0.4317, 0.2769, 0.5305], ["N", 0.599, 0.17, 0.5033], ["N", 0.1714, 0.8447, 0.9592], ["O", 0.2448, 0.0721, 0.8428], ["N", 0.3116, 0.3757, 0.8797], ["Sc", 0.6897, 0.2583, 0.6449], ["Sc", 0.0255, 0.7882, 0.3434], ["O", 0.605, 0.883, 0.6534], ["O", 0.7164, 0.6338, 0.0194], ["Nb", 0.5817, 0.5225, 0.5724], ["O", 0.7162, 0.7901, 0.2036], ["Sc", 0.5871, 0.4046, 0.8725], ["Nb", 0.584, 0.7531, 0.3205], ["Sc", 0.2065, 0.0214, 0.5087], ["Nb", 0.0216, 0.7431, 0.9398], ["Sc", 0.2044, 0.0302, 0.02], ["Sc", 0.3692, 0.5127, 0.7372], ["O", 0.2804, 0.375, 0.6098], ["O", 0.1701, 0.1146, 0.3265], ["N", 0.5114, 0.5794, 0.8572], ["O", 0.5046, 0.4288, 0.4346], ["Sc", 0.0337, 0.7313, 0.6319], ["O", 0.1776, 0.4512, 0.3424], ["N", 0.5354, 0.3892, 0.6785], ["Sc", 0.2525, 0.8961, 0.7834], ["N", 0.9119, 0.7321, 0.4909], ["N", 0.771, 0.428, 0.8125], ["O", 0.892, 0.8208, 0.0223], ["O", 0.3763, 0.0982, 0.4464], ["Nb", 0.1862, 0.4882, 0.9276], ["O", 0.6389, 0.2607, 0.2329], ["O", 0.6834, 0.7981, 0.8602], ["O", 0.1658, 0.7224, 0.2335], ["O", 0.5211, 0.4235, 0.073], ["Sc", 0.6382, 0.1489, 0.0833], ["O", 0.6979, 0.9822, 0.0091], ["O", 0.1808, 0.645, 0.5479], ["Sc", 0.7468, 0.8122, 0.5505], ["O", 0.0959, 0.8975, 0.6864], ["O", 0.5453, 0.0488, 0.222], ["O", 0.5471, 0.231, 0.9489], ["O", 0.4208, 0.7908, 0.3455], ["O", 0.0466, 0.3666, 0.8485]]}, "structure_after_r2scan": {"lattice_angstrom": [[10.99, -0.018, -0.037], [-0.018, 10.784, 0.108], [-0.037, 0.108, 11.122]], "sites_fractional": [["O", 0.9698, 0.9455, 0.2369], ["Sc", 0.1218, 0.5546, 0.1924], ["Sc", 0.4727, 0.5937, 0.0382], ["O", 0.3364, 0.9007, 0.6038], ["Nb", 0.9908, 0.0835, 0.334], ["O", 0.7539, 0.4329, 0.5618], ["O", 0.6691, 0.6526, 0.4366], ["Nb", 0.666, 0.8065, 0.0368], ["O", 0.2719, 0.9552, 0.1688], ["O", 0.037, 0.5964, 0.0259], ["Sc", 0.1716, 0.2896, 0.2519], ["O", 0.4989, 0.7904, 0.0603], ["O", 0.9877, 0.4774, 0.5714], ["O", 0.8128, 0.1265, 0.3378], ["Sc", 0.3825, 0.2996, 0.0449], ["Sc", 0.5298, 0.7497, 0.7469], ["O", 0.3704, 0.1188, 0.0256], ["N", 0.6553, 0.9083, 0.4039], ["Sc", 0.7328, 0.9703, 0.7867], ["N", 0.9462, 0.6925, 0.7935], ["O", 0.8841, 0.4178, 0.1016], ["Sc", 0.3598, 0.0767, 0.2692], ["O", 0.4384, 0.9119, 0.8191], ["Sc", 0.8982, 0.0147, 0.0349], ["N", 0.4505, 0.6373, 0.6044], ["O", 0.9034, 0.0266, 0.8587], ["O", 0.8373, 0.9389, 0.6472], ["O", 0.1404, 0.3736, 0.0907], ["O", 0.3941, 0.1648, 0.6871], ["O", 0.3511, 0.2615, 0.2247], ["Sc", 0.3179, 0.7565, 0.4934], ["Sc", 0.8292, 0.5803, 0.1539], ["Sc", 0.8186, 0.3021, 0.2325], ["N", 0.2128, 0.6167, 0.8137], ["O", 0.1665, 0.8553, 0.4364], ["O", 0.2862, 0.5856, 0.0643], ["O", 0.5353, 0.6101, 0.2249], ["Sc", 0.7694, 0.6283, 0.8287], ["O", 0.7516, 0.473, 0.2878], ["Sc", 0.9783, 0.2967, 0.0094], ["Sc", 0.9765, 0.0511, 0.6842], ["O", 0.6155, 0.1073, 0.7515], ["O", 0.819, 0.1852, 0.0791], ["O", 0.9951, 0.0282, 0.4868], ["O", 0.0524, 0.1277, 0.0513], ["Sc", 0.491, 0.018, 0.6052], ["Nb", 0.6476, 0.0815, 0.3657], ["O", 0.9612, 0.6075, 0.2807], ["Sc", 0.2844, 0.786, 0.1187], ["Sc", 0.4481, 0.0948, 0.856], ["Nb", 0.9058, 0.3889, 0.7146], ["O", 0.6893, 0.6543, 0.6667], ["Sc", 0.2329, 0.2379, 0.7417], ["Sc", 0.8554, 0.5551, 0.445], ["N", 0.8732, 0.2289, 0.6801], ["Sc", 0.1566, 0.4685, 0.5117], ["O", 0.1303, 0.1552, 0.627], ["O", 0.9905, 0.2625, 0.2876], ["Sc", 0.5668, 0.43, 0.2645], ["Sc", 0.4277, 0.2778, 0.5335], ["N", 0.5963, 0.1647, 0.5048], ["N", 0.1717, 0.8474, 0.961], ["O", 0.2427, 0.0702, 0.8387], ["N", 0.3087, 0.3774, 0.8787], ["Sc", 0.686, 0.2542, 0.646], ["Sc", 0.0272, 0.7864, 0.3403], ["O", 0.6085, 0.8855, 0.6471], ["O", 0.7129, 0.629, 0.0148], ["Nb", 0.5834, 0.5235, 0.5732], ["O", 0.7197, 0.7752, 0.1996], ["Sc", 0.5882, 0.4067, 0.8699], ["Nb", 0.5877, 0.7544, 0.3234], ["Sc", 0.1997, 0.0175, 0.5183], ["Nb", 0.0214, 0.7474, 0.9362], ["Sc", 0.2035, 0.035, 0.016], ["Sc", 0.3649, 0.5165, 0.7332], ["O", 0.2816, 0.3778, 0.6104], ["O", 0.1673, 0.1124, 0.332], ["N", 0.5091, 0.5814, 0.8566], ["O", 0.5073, 0.4278, 0.4375], ["Sc", 0.0404, 0.7298, 0.6284], ["O", 0.1797, 0.4472, 0.3367], ["N", 0.5359, 0.3876, 0.6795], ["Sc", 0.2541, 0.8902, 0.7863], ["N", 0.9162, 0.7288, 0.4902], ["N", 0.7712, 0.4296, 0.8148], ["O", 0.8916, 0.8172, 0.024], ["O", 0.3698, 0.0988, 0.4554], ["Nb", 0.1844, 0.4929, 0.9236], ["O", 0.6393, 0.2562, 0.2365], ["O", 0.6832, 0.8005, 0.8605], ["O", 0.169, 0.7209, 0.2353], ["O", 0.5195, 0.4215, 0.0765], ["Sc", 0.6341, 0.1471, 0.086], ["O", 0.6984, 0.9827, 0.0138], ["O", 0.1884, 0.6373, 0.552], ["Sc", 0.7509, 0.8113, 0.5503], ["O", 0.1032, 0.9006, 0.6811], ["O", 0.5393, 0.0485, 0.2286], ["O", 0.5507, 0.2328, 0.9497], ["O", 0.4245, 0.7941, 0.3459], ["O", 0.0445, 0.373, 0.8451]]}, "run_times": ["r²SCAN and HSE06 on the channel's crystal in our DFT code (8 atoms): 8 s on 16 vCPUs (Intel Xeon).", "melt, quench and vibrations of the glass with PET-MAD, 6 runs (102 atoms): 1,617 to 5,100 s each on 4 vCPUs (AMD EPYC).", "r²SCAN relaxation of the glass in our DFT code, 6 runs (102 atoms): 180 to 276 s each on 16 vCPUs (AMD EPYC, Intel Xeon).", "levels of the glass in our DFT code, once with HSE06 and twice with dielectric-dependent PBE0, 6 runs (102 atoms): 249 to 385 s each on 16 vCPUs (AMD EPYC, Intel Xeon).", "melt and quench of the insulator on the channel with PET-MAD, 10 runs (281 atoms): 1,028 to 2,969 s each on 16 vCPUs (AMD EPYC).", "r²SCAN relaxation of the stack in our DFT code, 10 runs (377 atoms): 143 to 460 s each on 16 vCPUs (AMD EPYC, Intel Xeon)."]}